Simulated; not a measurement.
{"formula": "Ba3Ca2Mg3", "space_group": "Immm", "property": "relaxed structure and formation energy", "method": {"name": "r²SCAN", "program": "dft", "known_error": "On alloys and other crystals with few anions or none in our tests, it missed measured formation enthalpies by 0.05 eV per atom and volumes by 1.5% on average. Its competing phases and elements may have used any of our builds. Put on one zero, their energies agreed within 0.13 meV per atom in nine of ten, but about one magnetic run in fifty ended in another state."}, "notes": ["A learned potential took the relaxation's first steps, and DFT finished it. No distortion of lower symmetry was looked for, except any that an order of spins or orbitals brings, so the crystal may be unstable against one.", "The hull is built from a list of measured and predicted phases of these elements, in the same method. Most of those were relaxed by a learned potential and then loosely by DFT, which in a few left the potential's cell as it was.", "The states at the Fermi level are averaged over about 0.1 eV.", "A label such as Ba1 counts that element's sites, in the structure's order.", "The formation energy is relative to bcc Ba, fcc Ca and hcp Mg.", "Our list of phases has no other structure of this formula, so none was compared."], "caution": "Some of these results are doubtful; see the notes after them.", "structure": {"cell": {"a": 4.232, "b": 6.334, "c": 25.418}, "sites": [["Ba", "2a", 0, 0, 0], ["Ba", "4j", 0.5, 0, 0.3783], ["Ca", "4i", 0, 0, 0.2324], ["Mg", "2c", 0.5, 0.5, 0], ["Mg", "4j", 0.5, 0, 0.1248]], "relaxed_in": "r²SCAN", "before_relaxation": {"source": "a calculated one from the Alexandria database", "space_group": "Immm", "cell": {"a": 4.197, "b": 6.314, "c": 25.192}, "sites": [["Ba", "2a", 0, 0, 0], ["Ba", "4j", 0.5, 0, 0.3775], ["Ca", "4i", 0, 0, 0.2334], ["Mg", "2c", 0.5, 0.5, 0], ["Mg", "4j", 0.5, 0, 0.1251]]}}, "values": {"formation_energy_eV_per_atom": -0.03, "energy_above_hull_meV_per_atom": 44, "cohesive_energy_eV_per_atom": 1.96, "band_gap_eV": 0.0, "states_at_fermi_level_per_eV_per_atom": 0.76, "unenhanced_sommerfeld_coefficient_mJ_per_K2_per_mol_of_atoms": 1.8, "density_g_per_cm3": 2.75, "volume_Å3_per_atom": 42.58, "magnetic_order": "ferromagnetic", "kind_of_order_is_decided_in_this_method": false, "net_moment_μB_per_formula_unit": 0.08, "dimensions_of_bonding": 3, "is_polar": false, "nearest_neighbours_Å": {"Ca–Mg": 3.46, "Ba–Mg": 3.75}, "neighbours": {"Ba1": "8 Mg at 3.81 Å and 6 Ba (2 at 4.23 and 4 at 4.43 Å)", "Ba2": "6 Mg (2 at 3.75 and 4 at 3.81 Å), 4 Ba (2 at 4.23 and 2 at 4.43 Å) and 4 Ca (2 at 4.24 and 2 at 4.27 Å)", "Ca": "2 Mg at 3.46 Å (75° apart), 6 Ca (4 at 3.91 and 2 at 4.23 Å) and 4 Ba (2 at 4.24 and 2 at 4.27 Å)", "Mg1": "8 Ba (4 at 3.75 and 4 at 3.81 Å)", "Mg2": "2 Ca at 3.46 Å (75° apart) and 6 Ba at 3.81 Å"}, "lowest_mixture_of_other_formulas": [{"formula": "CaMg2", "space_group": "P6_3/mmc", "share_of_atoms": 0.562, "formation_energy_eV_per_atom": -0.131, "structure_is_from": "the Materials Project"}, {"formula": "Ba", "share_of_atoms": 0.375}, {"formula": "Ca", "share_of_atoms": 0.062}], "energy_above_that_mixture_meV_per_atom": 44}, "notes_on_the_results": {"notes": ["The relaxed crystal is itself among the listed phases, one from Alexandria.", "The magnetic order is undecided, since no order with opposed spins was tried. DFT often gives a metal weak moments that the real one lacks, so this one's may not be real."]}, "run_times": {"relaxation_and_ground_state": ["The learned potential PET-MAD, first guess at the structure, which DFT may not use (8 atoms): 12 s on 4 vCPUs (Intel Xeon).", "r²SCAN single point, 4 runs (8 atoms): from 12 s (96 k-points, light settings) to 41 s (96 k-points, spin-polarised, light settings) on 4 vCPUs (AMD EPYC), summing to 1.8 min.", "r²SCAN relaxation, 4 runs (8 atoms): from 11 s (120 k-points, 6 steps) to 81 s (336 k-points, spin-polarised, 6 steps) on 16 vCPUs (AMD EPYC), summing to 2.5 min.", "r²SCAN single point with band energies (8 atoms, 336 k-points, bands at 120 k-points, spin-polarised): 48 s on 16 vCPUs (AMD EPYC).", "Together these used 60 vCPU-minutes."]}}